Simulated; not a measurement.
{"formula": "Sc3ZrIr", "space_group": "C2/m", "property": "Mössbauer parameters", "of": {"nucleus": "193Ir"}, "method": {"name": "r²SCAN", "program": "dft", "known_error": "These runs use the DFT code's usual PAW data, as the ground state did."}, "notes": ["The hyperfine field rests on the calculated magnetic order, leaves out its orbital and dipolar parts, which can be as large, and isn't given as a value. It has hardly been tested at this nucleus, and may be several times off.", "Spin–orbit coupling is left out, which can move the gradients at and beside Ir. In our tests it moved some heavy elements' by next to nothing, and Bi's in Bi₂Se₃ by over half.", "The gradients are those of the magnetic state, whose order, uneven filling of the orbitals or slight distortion can give a site a gradient or an asymmetry that the structure's symmetry forbids.", "Where the asymmetry is near 1, the signs and Vzz's axis say little."], "caution": "The crystal's structure or ground state is in some doubt; see the notes after the results.", "structure": {"cell": {"a": 17.324, "b": 3.309, "c": 7.551, "beta": 103.13}, "sites": [["Sc", "4i", 0.0023, 0, 0.2029], ["Sc", "4i", 0.1824, 0, 0.8799], ["Sc", "4i", 0.1934, 0, 0.3147], ["Zr", "4i", 0.4096, 0, 0.4518], ["Ir", "4i", 0.3977, 0, 0.9428]], "relaxed_in": "r²SCAN", "starting_structure": "a calculated one from the Alexandria database"}, "values": {"sites": {"Ir": {"isomer_shift_mm_per_s": 1.84, "quadrupole_splitting_mm_per_s": 1.6, "Vzz_1e21_V_per_m2": 9.2, "asymmetry": 0.92, "Vzz_axis": "along b", "contact_hyperfine_field_T": null}}}, "ground_state": {"method": "r²SCAN", "program": "dft", "energy_above_hull_meV_per_atom": 124, "magnetic_order": "ferromagnetic", "kind_of_order_is_decided_in_this_method": false}, "notes_on_the_results": {"notes": ["The parameters are for atoms at rest. Velocities are for the γ ray of 73 keV. The splitting has the sign of eQVzz, for the ground level's tabulated quadrupole moment Q of +751 mb (Stone, IAEA, INDC(NDS)-0833, 2021).", "At Ir the calculation gives a contact hyperfine field of +0.8 T, counted as positive along the crystal's net spin moment.", "By Löwdin's projections in the DFT code, Ir's d orbitals hold 8.13 electrons, and dxy + dx²−y² − (dxz + dyz)/2 − dz² is 0.00, with z along the axis of Vzz. These counts move charge from anions to cations, so they compare only between sites with like neighbours, and to about 0.03 electron. A positive imbalance makes Vzz more positive, but uneven p orbitals, which aren't counted, often outweigh it.", "The isomer shift is against Ir metal, from the density at the nucleus by a straight line that is fitted to the measured shifts of 7 sites. So few sites make the known error itself unsure, and five of them are complex ions, which we calculated in salts of our own choice.", "The remaining notes are on the crystal's structure and ground state.", "The magnetic order is undecided, since the lowest states are too close to rank with confidence. DFT often gives a metal weak moments that the real one lacks, so this one's may not be real."]}, "run_times": {"this_property": ["r²SCAN single point with electric field gradients (10 atoms, 1,920 k-points, spin-polarised): 11 min on 16 vCPUs (Intel Xeon).", "r²SCAN single point with electric field gradients on a coarser k-mesh as a check (10 atoms, 1,125 k-points, spin-polarised): 4.7 min on 16 vCPUs (Intel Xeon).", "r²SCAN single point (10 atoms, 450 k-points, spin-polarised): 68 s on 16 vCPUs (Intel Xeon).", "Together these used 4.5 vCPU-hours."]}}